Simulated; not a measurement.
{"formula": "Ra3Nb2VO9", "space_group": "P-3m1", "property": "magnetic ground state among collinear orders", "method": {"name": "r²SCAN+U (U = 1 eV on V)", "program": "dft", "known_error": "On oxides and halides with a U in our tests, it told rightly whether a magnet has a net moment or is an antiferromagnet in 158 of 184, missed measured ordered moments by 0.3 μB on average, and gave an order to 10 of 11 that really have none."}, "notes": ["The moments are spins alone, and a site's is that within a sphere whose radius is about 0.4 of its atom's shortest bond.", "The values with spin–orbit coupling rest on a further run, with no atom moved and the spins started along c. All the others leave it out.", "Nearly all the compounds of Ra from which the hull is built are copies of like elements' compounds, so a missing competing phase is likelier than usual.", "In our tests on oxides, the gap in r²SCAN with a U missed measured ones by 0.5 eV on average, and was about as often too wide as too narrow."], "caution": "Some of these results are doubtful; see the notes after them.", "values": {"magnetic_order": "antiferromagnetic", "kind_of_order_is_decided_in_this_method": true, "net_moment_μB_per_formula_unit": 0.0, "site_moments_μB": {"V": [2.12, -2.12]}, "with_spin_orbit": {"sizes_of_spin_moments_μB": {"V": 2.12}}, "without_it_on_the_same_k_points": {"sizes_of_spin_moments_μB": {"V": 2.12}}, "list_of_orders": [{"order": "the ground state's order (spins opposed in 2/3 of the V–V pairs at 5.86 Å and none at 7.20 Å)", "energy_meV_per_magnetic_atom": -37}, {"order": "spins opposed in 2/3 of the V–V pairs at 5.86 Å and all at 7.20 Å", "energy_meV_per_magnetic_atom": -34}, {"order": "spins opposed in none of the V–V pairs at 5.86 Å and all at 7.20 Å", "energy_meV_per_magnetic_atom": -7.2}, {"order": "parallel spins", "energy_meV_per_magnetic_atom": 0}]}, "structure": {"cell": {"a": 5.86, "c": 7.191}, "sites": [["Ra", "1a", 0, 0, 0], ["Ra", "2d", "1/3", "2/3", 0.3341], ["Nb", "2d", "1/3", "2/3", 0.8235], ["V", "1b", 0, 0, 0.5], ["O", "3e", 0.5, 0, 0], ["O", "6i", 0.173, 0.827, 0.6756]], "relaxed_in": "r²SCAN+U (U = 1 eV on V)", "starting_structure": "a guess, made by putting other elements into another crystal's structure, with its cell estimated from like compounds, by learned potentials and a fit to DFT's volumes"}, "ground_state": {"method": "r²SCAN+U", "program": "dft", "energy_above_hull_meV_per_atom": 0}, "notes_on_the_results": {"notes": ["By their coarse meshes of k-points, the list's energies can be several meV off.", "Spins are opposed in 2/3 of the V–V pairs at 5.86 Å and in none at 7.19 Å. The spins form alternating (100) layers, 5.1 Å apart.", "This is the lowest state found from five collinear starts. The list's distances and energies, per V, are from rougher runs with fewer k-points, on the structure relaxed from parallel spins. With the two compared states relaxed and with the full k-points, this state lies 38 meV per V below parallel spins. The list leaves out the state without moments, which lies at +2233.", "By our own fit to the orders' energies, the V–V pairs at 5.86 Å favour opposed spins, yet this order has 1/3 of them parallel. So a non-collinear order, which this search leaves out, is likely to be lower."]}}